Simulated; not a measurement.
{"property": "binding energies and charge levels of a defect pair", "host": "Hf₀.₅Zr₀.₅O₂ in hafnia's polar orthorhombic form, with Hf and Zr in alternate (001) planes", "formula": "HfZrO4", "space_group": "Pc", "defect": "La on a site of Hf next to Y on a site of Zr", "symbol": "La_Hf–Y_Zr", "method": "The defects' values and the gaps are calculated by DFT, and not measured. The main ones are the hybrid HSE06's, with PBE0's and r²SCAN's beside them where those were obtained. The program is the DFT code, a plane-wave PAW code, at 420 eV, with one mean-value k-point in each supercell. In every functional the cell is held at r²SCAN's lattice, and the host's sites and the distances between them are r²SCAN's. At each charge r²SCAN relaxed many starts in the small cell (sites, bonds made or broken, spins and random moves), and the best of those in the main cell. HSE06 then relaxed the best few at the charges that might be stable, with further starts where a carrier might settle on one atom. PBE0, whose gap is wider, relaxed HSE06's lowest states again. Charged cells have Kumagai and Oba's correction (Phys. Rev. B 89, 195205), by our own code, with the static permittivity. Band edges are the perfect crystal's in the same functional, a hybrid's from a coarse mesh plus r²SCAN's change to a fine one, and they aren't shifted to the measured gap. As a check of the size, r²SCAN's lowest structures were relaxed again in the large cell. There is no spin–orbit coupling, dispersion term or vibrational energy. Each run's spin is collinear and fixed. Open shells with no net spin were tried only on dangling bonds in a covalent crystal, or where some moments had turned over by themselves. Holes on separate anions were mostly tried only with parallel spins, so their net spin is undecided.", "known_error": "Against 60 measured levels of pairs, most of them in Si and none a deep one in an oxide, this method's HSE06 missed by 0.09 eV on average and by at most 0.42, so close levels or spins may be in the wrong order, and 14 of the 60 came out metastable or at or beyond a band's edge. Against 18 measured binding energies HSE06 missed by 0.21 eV on average and by at most 0.74, nearly always binding too strongly. Other functionals' values weren't checked against measurements. Levels in wide-gap oxides and nitrides are probably less sure, since they move with the share of exact exchange. The large cell moved about 95% of r²SCAN's levels and bindings by 0.09 eV or less, though it tends to move a layered host's further. Searching 61 defects again, with three times the random moves, found a lower state in HSE06 for 5 of them, by 0.2 to 0.5 eV, and at 7 of 183 stable charges.", "definitions": "The two parts are nearest neighbours of their kinds of site, and an interstitial lies beside its partner or on an atom beside it. A binding energy is the separate parts' energy less the pair's, so it's positive where they attract. At a fixed charge the parts share it in the cheapest way that their counted states allow, which may leave a hole (h⁺) or an electron (e⁻) to the crystal. At a given Fermi level each has its own stable charge, and electrons come and go at that level. A neutral defect is the lowest of its neutral state and its charged ones with their carriers given to the crystal, at the band's edge or self-trapped. Each charge has the lowest sites, shape and spin that were found for it, so a level may join states on unlike sites. Levels are thermodynamic. Stable charges, structures and unlabelled values are HSE06's. A level at or just beyond an edge is of a localised state, and may lie inside the real gap, above all where HSE06's is too narrow. Another functional's values are for the same charges, from its own valence band, and may lie outside its own gap. They're left out where no such state was obtained in it, or its lowest isn't counted. A state isn't counted if a carrier has over 30% of its weight spread on the far half of the atoms, so shallow, hydrogen-like levels are missing, and such a donor or acceptor shows as charged across the gap. Nor is one in which the host breaks down at an extreme charge, by joining its anions with more holes than the parts bring or by further atoms leaving their sites, though most that have a milder charge's shape do count, as do most pairs with v_O at +2. Such states weren't searched in full. A state's energy is its cell's less the perfect cell's, with its electrons exchanged at the valence band's top and no reservoir for its atoms. Its nearest atoms are in Å from its middle. An atom's moment is the spin in its share of the cell, which can be a neighbour's dangling bond's. A small v is a vacancy.", "notes_with_values_in_HSE06_unless_they_name_another_method": ["At charges of +5 and above the search is much less sure in this polar host. In HSE06, like defects in polar HfO₂ and Hf₀.₅Zr₀.₅O₂ differed there by up to 2 eV.", "Some of these results are doubtful; see the notes after them."], "band_gap_eV": {"HSE06": 5.58, "PBE0": 6.35, "r2SCAN": 4.47}, "binding_energies": {"at_fixed_charge": [{"reaction": "La_Hf(+1) + Y_Zr(+1) → La_Hf–Y_Zr(+2)", "doubt": "Undecided, since in HSE06 it would move by -0.6 eV with the rearranged states that aren't counted.", "binding_eV": {"HSE06": 0.7, "PBE0": 0.71, "r2SCAN": 0.21, "r2SCAN_in_the_large_cell": 0.14}}, {"reaction": "La_Hf(+1) + Y_Zr(0) → La_Hf–Y_Zr(+1)", "doubt": "Undecided, since in HSE06 it would move by -0.5 eV with the rearranged states that aren't counted.", "binding_eV": {"HSE06": 0.7, "PBE0": 0.71, "r2SCAN": 0.14, "r2SCAN_in_the_large_cell": 0.18}}, {"reaction": "La_Hf(+1) + Y_Zr(-1) → La_Hf–Y_Zr(0)", "doubt": "Undecided, since in HSE06 it would move by -0.5 eV with the rearranged states that aren't counted.", "binding_eV": {"HSE06": 0.72, "PBE0": 0.72, "r2SCAN": 0.26, "r2SCAN_in_the_large_cell": 0.27}}, {"reaction": "La_Hf(-1) + Y_Zr(-1) → La_Hf–Y_Zr(-2)", "binding_eV": {"HSE06": -0.09, "PBE0": -0.09, "r2SCAN": -0.09, "r2SCAN_in_the_large_cell": -0.09}}], "by_fermi_level_in_HSE06": [{"fermi_level": "the host's own trapped hole's", "reaction": "La_Hf(+2) + Y_Zr(+1) + e⁻ → La_Hf–Y_Zr(+2)", "doubt": "Undecided, since in HSE06 it would move by -0.8 eV with the rearranged states that aren't counted.", "binding_eV": {"HSE06": 0.64}}, {"fermi_level": "mid-gap", "reaction": "La_Hf(-1) + Y_Zr(-1) → La_Hf–Y_Zr(-2)", "binding_eV": {"HSE06": -0.09}}, {"fermi_level": "the conduction band's bottom", "reaction": "La_Hf(-1) + Y_Zr(-1) → La_Hf–Y_Zr(-2)", "binding_eV": {"HSE06": -0.09}}], "between_neutral_defects_in_HSE06": {"binding_eV": {"HSE06": 0.73}, "with_their_carriers_in_the_crystal": []}}, "stable_charges_in_HSE06": [2, 1, 0, -2], "charge_transition_levels": [{"transition": "(+2/+1)", "above_valence_band_eV": {"HSE06": 0.42, "PBE0": 0.81, "r2SCAN": -0.07, "r2SCAN_in_the_large_cell": -0.15}, "below_conduction_band_in_HSE06_eV": 5.16}, {"transition": "(+1/0)", "above_valence_band_eV": {"HSE06": 0.57, "PBE0": 0.95, "r2SCAN": -0.1, "r2SCAN_in_the_large_cell": -0.06}, "below_conduction_band_in_HSE06_eV": 5.02}, {"transition": "(0/-2)", "above_valence_band_eV": {"HSE06": 1.07, "PBE0": 1.45, "r2SCAN": 0.26, "r2SCAN_in_the_large_cell": 0.27}, "below_conduction_band_in_HSE06_eV": 4.52}], "levels_of_metastable_charges_between": [{"transition": "(0/-1)", "above_valence_band_eV": {"HSE06": 1.31, "r2SCAN": 0.28}, "below_conduction_band_in_HSE06_eV": 4.27}, {"transition": "(-1/-2)", "above_valence_band_eV": {"HSE06": 0.82, "r2SCAN": 0.24}, "below_conduction_band_in_HSE06_eV": 4.76}], "parts_alone": {"La_Hf": {"stable_charges_in_HSE06": [2, 1, 0, -1], "charge_transition_levels": [{"transition": "(+2/+1)", "above_valence_band_eV": {"HSE06": 0.4, "PBE0": 0.77, "r2SCAN": -0.23, "r2SCAN_in_the_large_cell": -0.2}, "below_conduction_band_in_HSE06_eV": 5.19}, {"transition": "(+1/0)", "above_valence_band_eV": {"HSE06": 0.6, "PBE0": 0.98, "r2SCAN": 0.01, "r2SCAN_in_the_large_cell": 0.01}, "below_conduction_band_in_HSE06_eV": 4.99}, {"transition": "(0/-1)", "above_valence_band_eV": {"HSE06": 0.73, "PBE0": 1.11, "r2SCAN": 0.15, "r2SCAN_in_the_large_cell": 0.17}, "below_conduction_band_in_HSE06_eV": 4.85}]}, "Y_Zr": {"stable_charges_in_HSE06": [1, 0, -1], "charge_transition_levels": [{"transition": "(+1/0)", "above_valence_band_eV": {"HSE06": 0.42, "PBE0": 0.8, "r2SCAN": -0.14, "r2SCAN_in_the_large_cell": -0.11}, "below_conduction_band_in_HSE06_eV": 5.16}, {"transition": "(0/-1)", "above_valence_band_eV": {"HSE06": 0.58, "PBE0": 0.96, "r2SCAN": 0.02, "r2SCAN_in_the_large_cell": 0.03}, "below_conduction_band_in_HSE06_eV": 5.0}]}}, "states": [{"method": "HSE06", "charge": 2, "stable_for_fermi_levels_eV": [0.0, 0.42], "net_spin_μB": 2, "structure": "One La lies on a 7-fold site of Hf, with 8 O at 2.25 to 2.79 Å. One Y lies on a 7-fold site of Zr, with 7 O at 2.19 to 2.34 Å. Those two atoms are 3.81 Å apart. Of the host's other atoms, these have drawn together: O–O from 2.54 to 1.45 Å and Hf–O from 3.28 to 2.24 Å. Its largest moments, in μB, are 0.69 on O, 0.56 on O, 0.40 on O and 0.23 on O.", "energy_eV": {"HSE06": 9807.113}, "of_which_Kumagai_Oba_correction_eV": 0.165, "nearest_atoms": ["La 1.41 0.11 -1.27", "Y -1.41 -0.11 1.27", "O 0.00 -1.15 2.58", "O -0.25 1.49 0.25", "O -2.09 0.97 3.12", "O 0.13 -1.25 -0.02", "O -2.60 -1.48 -0.09", "O -2.74 -1.51 2.55", "O -2.99 1.23 0.19", "O -0.14 -1.12 -2.65", "O 2.83 -1.40 -0.01", "O 3.52 1.01 -2.07", "O 2.67 -1.49 -2.62", "O 2.14 0.93 1.05", "O 0.25 2.48 -2.19", "O 3.24 0.96 3.00", "O 5.86 1.56 -2.05"], "next_state_found": {"method": "HSE06", "higher_by_eV": {"HSE06": 0.03}, "net_spin_μB": 2, "structure": "One La lies on a 7-fold site of Hf, with 8 O at 2.26 to 2.79 Å. One Y lies on a 7-fold site of Zr, with 7 O at 2.19 to 2.36 Å. Those two atoms are 3.74 Å apart. Of the host's other atoms, these have drawn together: O–O from 2.54 to 1.45 Å, O–Hf from 3.45 to 2.87 Å and Hf–O from 3.28 to 2.23 Å. Its largest moments, in μB, are 0.66 on O, 0.49 on O, 0.47 on O and 0.27 on O."}}, {"method": "HSE06", "charge": 1, "stable_for_fermi_levels_eV": [0.42, 0.57], "net_spin_μB": 1, "structure": "One La lies on a 7-fold site of Hf, with 8 O at 2.27 to 2.79 Å. One Y lies on a 7-fold site of Zr, with 7 O at 2.19 to 2.36 Å. Those two atoms are 3.83 Å apart. Of the host's other atoms, these have drawn together: O–O from 2.54 to 1.45 Å and Hf–O from 3.28 to 2.25 Å. Its largest moments, in μB, are 0.63 on O and 0.31 on O.", "energy_eV": {"HSE06": 9807.537}, "of_which_Kumagai_Oba_correction_eV": 0.018, "nearest_atoms": ["La 1.42 0.12 -1.29", "Y -1.42 -0.12 1.29", "O 0.01 -1.15 2.59", "O -0.32 1.50 0.28", "O -2.09 0.97 3.13", "O -2.60 -1.49 -0.08", "O 0.12 -1.25 -0.02", "O -2.74 -1.51 2.57", "O 2.17 1.03 0.72", "O -3.02 1.22 0.20", "O -0.15 -1.15 -2.65", "O 2.67 -1.49 -2.62", "O 2.81 -1.42 0.01", "O 3.58 1.00 -2.07", "O 0.23 2.48 -2.17", "O 5.84 1.55 -2.03"], "next_state_found": {"method": "HSE06", "higher_by_eV": {"HSE06": 0.08}, "net_spin_μB": 1, "structure": "One La lies on a 7-fold site of Hf, with 8 O at 2.27 to 2.76 Å. One Y lies on a 7-fold site of Zr, with 7 O at 2.19 to 2.36 Å. Those two atoms are 3.76 Å apart. Of the host's other atoms, these have drawn together: O–O from 2.54 to 1.45 Å and Hf–O from 3.28 to 2.25 Å. Its largest moments, in μB, are 0.65 on O and 0.27 on O."}}, {"method": "HSE06", "charge": 0, "stable_for_fermi_levels_eV": [0.57, 1.07], "net_spin_μB": 0, "structure": "One La lies on a 7-fold site of Hf, with 8 O at 2.27 to 2.76 Å. One Y lies on a 7-fold site of Zr, with 7 O at 2.19 to 2.35 Å. Those two atoms are 3.79 Å apart. Of the host's other atoms, these have drawn together: O–O from 2.54 to 1.45 Å and Hf–O from 3.28 to 2.25 Å.", "energy_eV": {"HSE06": 9808.104}, "of_which_Kumagai_Oba_correction_eV": 0, "nearest_atoms": ["La 1.39 0.12 -1.28", "Y -1.39 -0.12 1.28", "O 0.04 -1.15 2.58", "O -0.30 1.50 0.27", "O -2.05 0.96 3.14", "O -2.58 -1.49 -0.09", "O 0.12 -1.27 -0.01", "O -2.72 -1.50 2.56", "O 3.35 1.03 -2.15", "O -2.99 1.22 0.19", "O 2.18 1.00 0.76", "O -0.15 -1.17 -2.67", "O 2.67 -1.51 -2.62", "O 2.83 -1.43 0.01", "O 0.27 2.48 -2.19"], "next_state_found": {"method": "HSE06", "higher_by_eV": {"HSE06": 0.05}, "net_spin_μB": 0, "structure": "One La lies on a 7-fold site of Hf, with 8 O at 2.25 to 2.73 Å. One Y lies on a 7-fold site of Zr, with 7 O at 2.18 to 2.61 Å. Those two atoms are 3.76 Å apart. Of the host's other atoms, these have drawn together: Zr–O from 3.23 to 2.41 Å and O–O from 2.53 to 1.45 Å."}}, {"method": "HSE06", "charge": -1, "stable_for_fermi_levels_eV": null, "net_spin_μB": 1, "structure": "One La lies on a 7-fold site of Hf, with 8 O at 2.22 to 3.07 Å. One Y lies on a 7-fold site of Zr, with 7 O at 2.16 to 2.37 Å. Those two atoms are 3.56 Å apart. Its largest moments, in μB, are 0.55 on O and 0.41 on O.", "energy_eV": {"HSE06": 9809.415}, "of_which_Kumagai_Oba_correction_eV": 0.074}, {"method": "HSE06", "charge": -2, "stable_for_fermi_levels_eV": [1.07, 5.58], "net_spin_μB": 0, "structure": "One La lies on a 7-fold site of Hf, with 8 O at 2.23 to 2.88 Å. One Y lies on a 7-fold site of Zr, with 7 O at 2.19 to 2.33 Å. Those two atoms are 3.79 Å apart.", "energy_eV": {"HSE06": 9810.238}, "of_which_Kumagai_Oba_correction_eV": 0.3, "nearest_atoms": ["La 1.42 0.04 -1.26", "Y -1.42 -0.04 1.26", "O -0.41 1.64 0.28", "O 0.00 -1.12 2.60", "O 0.50 1.82 -2.26", "O -3.26 1.00 0.44", "O -2.06 0.99 3.19", "O 0.08 -1.28 0.03", "O -2.60 -1.50 -0.08", "O -2.73 -1.45 2.56", "O 3.38 1.04 -2.15", "O 2.14 0.98 0.80", "O 2.67 -1.54 -2.64", "O -0.20 -1.19 -2.64", "O 2.85 -1.48 0.05"], "next_state_found": {"method": "HSE06", "higher_by_eV": {"HSE06": 0.04}, "net_spin_μB": 0, "structure": "One La lies on a 7-fold site of Hf, with 8 O at 2.23 to 3.02 Å. One Y lies on a 7-fold site of Zr, with 7 O at 2.15 to 2.37 Å. Those two atoms are 3.56 Å apart."}}], "search": {"charges_tried": [-8, -7, -6, -5, -4, -3, -2, -1, 0, 1, 2], "r2SCAN_relaxations_in_the_small_cell": 641, "r2SCAN_relaxations_in_the_main_cell": 73, "HSE06_relaxations": 59}, "host_crystal": {"lattice": "relaxed in r²SCAN", "primitive_cell_Å": ["0.0000 5.0513 0.0000", "-0.0078 0.0000 5.0786", "5.2656 0.0000 -0.0080"], "atoms_Å": ["Hf 0.1747 1.1744 0.0010", "Zr 5.1052 3.8692 2.5347", "Zr 2.4724 1.1821 2.5387", "Hf 2.8075 3.8769 -0.0031", "O 0.6838 2.1651 1.8207", "O 4.5383 2.8609 4.3656", "O 1.9054 2.1904 4.3696", "O 3.3166 2.8862 1.8166", "O 1.2180 4.8622 3.8199", "O 4.0558 0.1906 1.2611", "O 1.4230 4.8608 1.2651", "O 3.8508 0.1891 3.8159"], "static_permittivity_in_r2SCAN_xx_yy_zz": [20.5, 25.8, 24.5], "supercells": {"small": {"atoms": 96, "nearest_image_Å": 10.5}, "main": {"atoms": 144, "nearest_image_Å": 12.5, "matrix": [[-2, 1, -1], [1, -2, -1], [-1, -2, 1]], "k_point": [0.188, 0.187, -0.25]}, "large": {"atoms": 312, "nearest_image_Å": 16}}}, "notes_on_the_results": {"notes_with_values_in_HSE06_unless_they_name_another_method": ["La_Hf–Y_Zr(+2) has more bonds between the host's anions than at -2, so its further holes may be held by the rearranged host as much as by the defect.", "La_Hf–Y_Zr(+1) has more bonds between the host's anions than at -2, so its further holes may be held by the rearranged host as much as by the defect.", "As the cell gives it, La_Hf–Y_Zr would also take the charge -4 within 0.5 eV of the conduction band. That isn't counted, as those electrons may be the host's own, and so may those of any level as near to that band.", "La_Hf–Y_Zr(+2) has a state in which atoms of the host have joined or left their sites to take the further holes, which isn't counted. It would lie under the less positive charges for a Fermi level below 0.77 eV. The state that is given lies 0.56 eV above it.", "La_Hf(+2) has another spin within 0.1 eV, so its spin is undecided.", "As the cell gives it, La_Hf would also take the charge -3 and -5 within 0.5 eV of the conduction band. That isn't counted, as those electrons may be the host's own, and so may those of any level as near to that band.", "La_Hf(+1) has a state in which atoms of the host have joined or left their sites to take the further holes, which isn't counted. It would lie under the less positive charges for a Fermi level below 0.93 eV. The state that is given lies 0.53 eV above it.", "La_Hf(+2) has a state in which atoms of the host have joined or left their sites to take the further holes, which isn't counted. It would lie under the less positive charges for a Fermi level below 0.77 eV. The state that is given lies 0.60 eV above it.", "Y_Zr(+1) has a state in which atoms of the host have joined or left their sites to take the further holes, which isn't counted. It would lie under the less positive charges for a Fermi level below 0.84 eV. The state that is given lies 0.67 eV above it.", "Y_Zr(+2) has a state in which atoms of the host have joined or left their sites to take the further holes, which isn't counted. It would lie under the less positive charges for a Fermi level below 0.69 eV.", "In HSE06 the host traps a hole by itself, 0.34 eV from the band's edge, so a further one that a defect holds no more than 0.05 eV deeper isn't counted."]}, "run_times": ["search of many r²SCAN relaxations, four at a time, in the small cell, 13 runs (96 atoms): 1,691 to 3,537 s each on 16 vCPUs (AMD EPYC).", "r²SCAN relaxation, in the main cell, 74 runs: 62 to 544 s each on 8 vCPUs (AMD EPYC, Intel Xeon).", "HSE06 band edges, in the primitive cell (12 atoms): 27 s on 32 vCPUs (AMD EPYC).", "r²SCAN band edges, in the primitive cell, 2 runs (12 atoms): 9 to 48 s each on 32 vCPUs (AMD EPYC).", "HSE06 relaxation, in the main cell, 60 runs: 7 to 35 s each on one H100.", "r²SCAN relaxation, in the large cell: 78 s on 32 vCPUs (AMD EPYC).", "r²SCAN relaxation, in the large cell, 7 runs: 7 to 20 s each on one H100.", "PBE0 relaxation, in the main cell, 8 runs: 6 to 13 s each on one H100.", "PBE0 band edges, in the primitive cell (12 atoms): 24 s on 32 vCPUs (AMD EPYC)."]}